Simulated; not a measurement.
{"formula": "AgTaO3", "space_group": "R3c", "property": "relaxed structure and ground state", "method": {"name": "vdW-DF2", "program": "VASP 6.6.1", "in_general": "The crystal is relaxed with density functional theory in VASP, a plane-wave PAW code, using vdW-DF2, a nonlocal van der Waals functional, with spin. DFT starts from a learned potential's guess (PET-MAD or PET-OMat) where that lies near the starting structure, and from the starting structure too where the guess goes far. A few collinear magnetic orders are tried wherever a moment survives, and the relaxation keeps the starting symmetry unless such an order lowers it. All this is at 0 K, for perfectly ordered crystals, without zero-point energy, spin–orbit coupling or a Hubbard U. VASP gives the energies, forces and stresses, and our own optimiser moves the atoms and the cell, with the stress corrected for the finite cutoff."}, "structure": {"cell": {"a": 5.689, "c": 14.15}, "sites": [["Ag", "6a", 0, 0, 0], ["Ta", "6a", 0, 0, 0.2521], ["O", "18b", 0, 0.4497, 0.4947]], "relaxed_in": "vdW-DF2", "starting_structure": "a measured one from the Crystallography Open Database", "before_relaxation": {"space_group": "R3c", "cell": {"a": 5.528, "c": 13.716}, "sites": [["Ag", "6a", 0, 0, 0], ["Ta", "6a", 0, 0, 0.2492], ["O", "18b", 0.0097, 0.4499, 0.4982]]}}, "values": {"volume_Å3_per_atom": 13.22, "density_g_per_cm3": 8.46, "formation_energy_eV_per_atom": -2.324, "band_gap_eV": 2.15, "least_direct_gap_eV": 2.23, "magnetic_order": "none"}, "measured": ["Measured at an unlisted temperature: a = 5.528 Å and c = 13.716 Å (Zeitschrift für Kristallographie 177, 53, 1986; COD 8103400). The relaxed volume is 9.3% larger. In the measured cell, the relaxed fractional coordinates put every atom within 0.07 Å of its measured place."], "notes_on_the_results": {"notes": ["Relaxed AgTaO₃: space group R3c, 10 atoms in the primitive cell, 13.22 Å³ per atom, 8.46 g/cm³", "Neighbours: Ag has 9 O (3 at 2.56, 3 at 2.83 and 3 at 2.95 Å) [3 more O at 3.13 Å]. Ta has 6 O (3 at 1.98 and 3 at 2.10 Å) [TaO₆ octahedron, angles 87 to 93°]. O has 2 Ta at 1.98 and 2.10 Å (163° apart) and 3 Ag (1 at 2.56, 1 at 2.83 and 1 at 2.95 Å). The shortest Ag–Ta distance is 3.48 Å.", "DFT ends in this structure both from the starting structure and from a learned potential's guess.", "Formation energy: −2.324 eV per atom, from fcc Ag (space group Fm-3m), bcc Ta (space group Im-3m) and O₂ molecules.", "Magnetism: no moments survive from a start with parallel spins.", "Band gap (vdW-DF2): 2.15 eV, indirect, from a point near k = (0.45, 0, 0.87) to Γ. The least direct gap is 2.23 eV, at Γ. Here k is in the reciprocal axes of the conventional cell."]}, "run_times": {"this_calculation": ["VASP, vdW-DF2 single point, 2 runs (10 atoms, 50 k-points, spin-polarised, light settings): 71 to 91 s each on 16 vCPUs.", "The learned potential PET-OMat, finite-difference Hessian to precondition DFT's relaxation, 3 runs (10 atoms): 9 to 10 s each on 4 vCPUs (AMD EPYC), summing to 29 s.", "VASP, vdW-DF2 relaxation, 3 runs (10 atoms): from 2.5 min (3×3×3 k-mesh, 7 steps) to 10 min (50 k-points, 12 steps) on 16 vCPUs, summing to 17 min.", "VASP, vdW-DF2 single point with band energies (10 atoms, 4×4×4 k-mesh, bands at 88 k-points): 1.8 min on 16 vCPUs (Intel Xeon).", "Together these used 5.8 vCPU-hours."]}}